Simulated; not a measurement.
{"formula": "Ca2MnGa3", "space_group": "P6_3/mmc", "property": "orbital make-up of the electronic states", "method": {"name": "r²SCAN, with Löwdin's projections of the states", "program": "our DFT code", "known_error": "In our tests on 61 crystals, our DFT code and VASP agreed within 0.05 eV on a centre and 1 point on a share nine times in ten, but another choice of orbitals often changes a share by 10 to 60% of itself, and typically moves a centre by 0.1 eV, or by 0.3 for an early metal's d and 0.7 for a metal's p."}, "notes": ["Our DFT code projects the states on free atoms' orbitals, made orthogonal by Löwdin's method, and our own script averages over energy, so counts and shares are approximate.", "A shell's centre is the mean energy of the middle 80% of its filled states, over all its element's atoms, and its marks are the means around their 10% and 90% points. Its count includes its share of the bonds, so a formally empty shell has one too.", "Energies are from the Fermi level, and states are counted down to −12 eV, or −17 for Ga 4s and Ga 4p. A shell may have gaps between its marks, so its centre is a mean and needn't be a level. Weight in a distant band can pull a mark far out, and the centre too.", "Densities of states are of both spins, and are converged to about 5%, except beside narrow peaks and in dips. Those at the Fermi level are averaged over about 0.1 eV, so beside a steep edge they take in its tail.", "The rest of the states lies in shells that aren't named, such as most elements' outer s, or in no orbital, as between the atoms. Most metals' empty p shells aren't projected on, so their neighbours' counts and shares take in part of that weight.", "The empty d shell of Ca is projected on for the shares, and not for the counts.", "The d shell of Ca is wide enough to take in part of the neighbours' states, so its weight at the Fermi level can be too high.", "The remaining notes are on the crystal's structure and ground state.", "r²SCAN can give a metal moments that are too large, or that the real one lacks, and can choose the wrong order."], "caution": "The crystal's structure or ground state is in some doubt; see the notes after the results.", "structure": {"cell": {"a": 5.681, "c": 8.645}, "sites": [["Ca", "4f", "1/3", "2/3", 0.0584], ["Mn", "2a", 0, 0, 0], ["Ga", "6h", 0.8349, 0.6698, 0.25]], "relaxed_in": "r²SCAN", "starting_structure": "a calculated one from the Alexandria database"}, "values": {"filled_shells": {"Mn 3d": {"electrons_per_atom": 5.5, "centre_eV": -3.07, "lower_mark_eV": -4.0, "upper_mark_eV": -1.2}, "Ga 4s": {"electrons_per_atom": 1.3, "centre_eV": -6.14, "lower_mark_eV": -8.9, "upper_mark_eV": -2.2}, "Ga 4p": {"electrons_per_atom": 2.8, "centre_eV": -2.46, "lower_mark_eV": -6.7, "upper_mark_eV": -0.5}}, "states_at_the_fermi_level_per_eV_per_atom": 0.31, "mean_states_per_eV_per_atom_in_ranges_from_the_fermi_level": {"−1.5 to 0 eV": 0.54, "−0.3 to 0 eV": 0.33, "0 to 0.3 eV": 0.36, "0 to 1.5 eV": 0.5}, "shares_at_the_fermi_level_percent": {"Ga 4p": 40, "Ca 3d": 27, "Mn 3d": 19, "Ga 4s": 6, "the rest": 8}, "states_at_the_fermi_level_per_eV_per_atom_of_its_element": {"Ca 3d": 0.25, "Mn 3d": 0.35, "Ga 4s": 0.039, "Ga 4p": 0.24}}, "ground_state": {"method": "r²SCAN", "program": "our DFT code", "energy_above_hull_meV_per_atom": 18, "magnetic_order": "antiferromagnetic"}, "notes_on_the_results": {"notes": ["Within 1.5 eV of the Fermi level the density of states, per eV and atom and averaged over about 0.1 eV, is highest (0.84) at the upper end of that range. Within 1.5 eV of the Fermi level it is lowest (0.30) at −0.05 eV.", "The remaining notes are on the crystal's structure and ground state.", "A non-collinear magnetic order, of which none was calculated, is likely to be lower.", "In its magnetic order, a distortion strains the crystal by up to 0.3% and shifts atoms by up to 0.03 Å, which is averaged out in the structure that is given."]}, "run_times": {"this_property": ["Our DFT code, r²SCAN single point with density of states, 2 runs (24 atoms, 96 k-points, 672-point k-mesh for the density of states, spin-polarised): 2.8 to 3.2 min each on 16 vCPUs (AMD EPYC).", "Of these, the runs added for the analysis of the shells (methods run: r²SCAN) used 52 vCPU-minutes.", "Of these, the runs added for the analysis of the Fermi level (methods run: r²SCAN) used 45 vCPU-minutes.", "A calculation may also rest on runs that weren't added for it."]}}